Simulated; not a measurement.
{"formula": "Sr2CeTcO6", "space_group": "P2_1/c", "property": "magnetic ground state among collinear orders", "method": {"name": "r²SCAN", "program": "dft", "known_error": "On insulators without a U in our tests, it told rightly whether a magnet has a net moment or is an antiferromagnet in 124 of 135, missed measured ordered moments by 0.4 μB on average, and gave an order to 9 of 22 that really have none. Its competing phases and elements may have used any of our builds. Put on one zero, their energies agreed within 0.13 meV per atom in nine of ten, but about one magnetic run in fifty ended in another state."}, "notes": ["The moments are spins alone, and a site's is that within a sphere whose radius is about 0.4 of its atom's shortest bond. That holds only a third to three quarters of a 4d or 5d ion's spin.", "A label such as O1 counts that element's sites, in the structure's order."], "caution": "Some of these results are doubtful; see the notes after them.", "structure": {"cell": {"a": 5.831, "b": 5.897, "c": 10.084, "beta": 124.92}, "sites": [["Sr", "4e", 0.2606, 0.0385, 0.7509], ["Ce", "2a", 0, 0, 0], ["Tc", "2d", 0.5, 0, 0.5], ["O", "4e", 0.1827, 0.0226, 0.2638], ["O", "4e", 0.2679, 0.6997, 0.0426], ["O", "4e", 0.3471, 0.2239, 0.0435]], "relaxed_in": "r²SCAN", "starting_structure": "a calculated one from the Alexandria database"}, "values": {"magnetic_order": "antiferromagnetic", "kind_of_order_is_decided_in_this_method": true, "net_moment_μB_per_formula_unit": 0.0, "site_moments_μB": {"Ce": [0.05, -0.05], "Tc": [1.66, -1.66], "O1": [0.05, -0.05], "O2": [0.05, -0.05], "O3": [0.05, -0.05]}, "list_of_orders": [{"order": "the ground state's order (spins opposed in 2/3 of the Tc–Tc pairs at 5.84 Å, all at 5.87 Å and none at 5.90 Å)", "energy_meV_per_magnetic_atom": -22}, {"order": "spins opposed in 2/3 of the Tc–Tc pairs at 5.84 Å, half at 5.87 Å and all at 5.90 Å", "energy_meV_per_magnetic_atom": -21}, {"order": "spins opposed in 1/3 of the Tc–Tc pairs at 5.84 Å, half at 5.87 Å and all at 5.90 Å", "energy_meV_per_magnetic_atom": -16.1}, {"order": "spins opposed in all of the Tc–Tc pairs at 5.84 Å, none at 5.87 Å and none at 5.90 Å", "energy_meV_per_magnetic_atom": -13.5}, {"order": "parallel spins", "energy_meV_per_magnetic_atom": 0}]}, "ground_state": {"method": "r²SCAN", "program": "dft", "energy_above_hull_meV_per_atom": 34}, "notes_on_the_results": {"notes": ["By their coarse meshes of k-points, the list's energies can be several meV off.", "Spins are opposed in 2/3 of the Tc–Tc pairs at 5.84 Å and in all at 5.87 Å. The spins form alternating (001) layers, 4.1 Å apart.", "This is the lowest state found from nine collinear starts. The list's distances and energies, per Tc, are from rougher runs with fewer k-points, on the structure relaxed from parallel spins. With the full k-points, and relaxed only where that promised a gain, this state lies 22 meV per Tc below parallel spins. Relaxing this order promised next to no gain, so its structure is the one to which the parallel start relaxed. The list leaves out further states, from −13.4 up.", "Without a U, the gap in r²SCAN of a compound with moments on an open d shell can be several times too narrow."]}}